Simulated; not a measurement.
{"formula": "KCaTiBr6", "space_group": "C2/c", "property": "effective masses", "method": {"name": "r²SCAN+U+rVV10 without spin–orbit coupling or phonons, as the bare bands' conductivity masses, averaged over each edge's carriers at 300 K", "program": "The DFT code and BoltzTraP2 26.3.1"}, "notes": ["A carrier's mass is the harmonic mean over directions.", "The distance to the next band is the least at one k-point, among the states within 0.1 eV of the edge.", "A density-of-states mass is that of one band with both spins which would hold as many carriers.", "The moments are held in their order, which a real crystal may have lost at 300 K. Another order, even of nearly the same energy, can halve or double a heavy mass.", "Values are capped at 50 mₑ. A heavier mass is only rough, and the interpolation's noise can make it far too light.", "These masses can depend strongly on the U, and with the same U two codes differed by a quarter in one of our tests. Real carriers in such a crystal may hop as small polarons, which are left out.", "Coordinates of k are in the reciprocal axes of the conventional cell.", "The remaining notes are on the crystal's structure and ground state.", "The crystal's structure is within 0.1 Å of space group P-31c.", "In our tests on five chlorides and bromides, the gap in r²SCAN with a U was up to 1.5 eV too narrow.", "r²SCAN+U+rVV10 can choose the wrong magnetic order, or give one to a crystal that really has none.", "A U can give moments to a compound with one d electron that really has none, as it does the metal SrVO₃, and VO₂, whose ions really pair.", "With a U, an order of the d orbitals can distort a crystal far more than it really does."], "caution": "Some of these results are doubtful; see the notes after them.", "structure": {"cell": {"a": 7.158, "b": 12.295, "c": 13.565, "beta": 90.37}, "sites": [["K", "4a", 0, 0, 0], ["Ca", "4e", 0, 0.3327, 0.25], ["Ti", "4e", 0, 0.668, 0.25], ["Br", "8f", 0.1326, 0.4856, 0.8636], ["Br", "8f", 0.1635, 0.1918, 0.8638], ["Br", "8f", 0.2046, 0.1757, 0.3631]], "relaxed_in": "r²SCAN+U+rVV10 (U = 1.4 eV on Ti)", "starting_structure": "a calculated one from the Alexandria database"}, "values": {"electron_mass_mₑ": 18, "electron_masses_by_direction_mₑ": {"along a": 9.3, "along b": 25, "along c": "over 50"}, "electron_density_of_states_mass_mₑ": 7.9, "effective_density_of_conduction_states_at_300_K_per_cm3": 5.6e+20, "conduction_bottom_at": "zone-boundary point k = (0, 1, 0)", "distance_to_the_next_conduction_band_of_its_spin_eV": 0.0, "distance_to_the_conduction_bottom_of_the_other_spin_eV": 0.67, "hole_mass_mₑ": 9.4, "hole_masses_by_direction_mₑ": {"at 5° from a": 5.0, "along b": 14, "at 5° from the normal to the ab plane": 21}, "hole_density_of_states_mass_mₑ": 4.3, "effective_density_of_valence_states_at_300_K_per_cm3": 2.2e+20, "valence_top_at": "zone-boundary point k = (0, 1, 0)", "distance_to_the_next_valence_band_of_its_spin_eV": 0.0, "distance_to_the_valence_top_of_the_other_spin_eV": 1.1}, "ground_state": {"method": "r²SCAN+U+rVV10", "program": "dft", "energy_above_hull_meV_per_atom": 28, "magnetic_order": "ferromagnetic", "kind_of_order_is_decided_in_this_method": false}, "notes_on_the_results": {"notes": ["Electrons, whose edge lies at the zone-boundary point k = (0, 1, 0): 9.26 mₑ along a, 25.3 along b and 59 along c, with a harmonic mean of 18.2. Their density-of-states mass, that of one band with both spins which would hold as many carriers as all their valleys do, is 7.93 mₑ. At the edge's own wavevector, the next band of its spin lies 0.02 eV higher. Among the states within 0.1 eV of the edge, that vertical distance falls to zero. The other spin's edge lies about 0.67 eV higher.", "The remaining notes are on the crystal's structure and ground state.", "The crystal's relaxation began in space group P-31c with 18 atoms in the primitive cell, and didn't keep that symmetry.", "The magnetic order is undecided, since the lowest states are too close to rank with confidence. The spins lie 7.1 Å or more apart and hardly couple, so they would be paramagnetic at all but the lowest temperatures."], "on_the_method": {"known_error": "We have no test on magnets or on bands as narrow as its electrons' and holes', whose masses depend strongly on the functional and the U, and whose real carriers often hop as small polarons."}}, "run_times": {"this_property": ["r²SCAN+U+rVV10 single point with band energies, 4 runs (18 atoms, 75 k-points, spin-polarised): from 18 s (bands at 34 k-points) to 2.0 min (bands at 320 k-points) on 16 vCPUs, summing to 5.2 min.", "BoltzTraP2, band interpolation and Boltzmann transport (18 atoms, 6 bands, 84 irreducible k-points): 4 s on 4 vCPUs (AMD EPYC).", "Together these used 83 vCPU-minutes."]}}